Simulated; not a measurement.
{"formula": "Mg4Ag5", "space_group": "P6_3/mcm", "property": "optical response and colour of a metal", "method": {"name": "r²SCAN", "program": "dft", "known_error": "In our tests on 21 metals, its reflectance near 633 nm missed the measured one by 4 percentage points in the median, but by 19 to 28 in copper, TiN and AuAl₂, and in an earlier test by 38 in VN."}, "notes": ["The spectrum is that of independent particles, without local fields or spin–orbit coupling. The free electrons' damping isn't calculated, but taken as 0.1 eV. The transitions between bands are smeared by 0.1 eV, and their lifetimes, which would smooth peaks and dips, are left out.", "A reflectance is a flat surface's at normal incidence, and the colour is that of its mirror reflection in daylight. They and ε are means over polarisations. The film is free-standing and has that mean ε, and the sunlight is AM1.5G. The sphere is far smaller than the wavelength, and a value for a range is a mean over photon energy.", "r²SCAN puts the filled d bands of Ag too high, so any transitions from them begin too low, in a true metal by some tenths of an eV.", "The lowest plasmon is taken as the first energy at which ε₁ rises through zero with an ε₂ under 2, or under 5 if that zero is sharp. The strongest peak of energy loss can lie far higher."], "values": {"unscreened_plasma_energy_of_free_electrons_eV": 6.28, "polarisation_of_plasmon_and_onset": "none, as they are those of the mean ε", "lowest_plasmon_eV": 7.96, "interband_onset_eV": null, "reflectance_percent": {"450 nm": 75, "550 nm": 79, "633 nm": 77, "650 nm": 77}, "permittivity_at_633_nm": {"ε1": -18, "ε2": 14}, "interband_ε2": {"0.5 eV": 99, "0.75 eV": 33, "1 eV": 18, "1.25 eV": 22, "1.5 eV": 15, "2 eV": 13, "3 eV": 5.3, "5 eV": 2.4}, "plasmonic_quality_−ε1/ε2_at_633_nm": 1.3, "colour_CIELAB": {"L*": 91, "a*": -2, "b*": 2, "C*": 3}, "sunlight_absorbed_by_an_opaque_piece_percent": 18, "daylight_through_a_10_nm_film_percent": 28, "width_of_hyperbolic_range_eV": 0.0, "absorption_of_a_small_sphere_in_water_um2_per_um3": {"400 to 700 nm": 15, "700 to 1350 nm": 2.4}, "mean_interband_ε2_from_800_to_2500_nm": 30}, "structure": {"cell": {"a": 8.135, "c": 5.702}, "sites": [["Mg", "2b", 0, 0, 0], ["Mg", "6g", 0.3573, 0, 0.25], ["Ag", "4d", "1/3", "2/3", 0], ["Ag", "6g", 0.6875, 0, 0.25]], "relaxed_in": "r²SCAN", "starting_structure": "a calculated one from the Alexandria database"}, "ground_state": {"method": "r²SCAN", "program": "dft", "energy_above_hull_meV_per_atom": 60, "magnetic_order": "none"}, "notes_on_the_results": {"notes": ["With the transitions between bands, the lowest plasmon lies at 7.96 eV, where the mean ε₁ rises through zero and ε₂, with the free electrons' part, is 1.3. By axis, the lowest plasmons are: 7.98 eV across c and 7.93 eV along c.", "The mean ε₂ of the transitions between bands is already over 1 at 0.3 eV, the lowest energy that is looked at, so no onset is given. A clear window, in which it stays under 1 just above the plasmon, is looked for only where the plasmon lies under 5 eV.", "At 633 nm, depending on the polarisation, it reflects 76% across c and 80% along c, a contrast of 4 points.", "Between 0.5 and 5 eV, a small sphere of it in water absorbs with its most prominent peak at 4.49 eV, where its cross-section for each volume is 191 μm² per μm³ and ε is −3.1 + 2.4i. The sphere's plasmon needs ε₁ near −3.5 and a small ε₂."]}, "run_times": {"this_property": ["r²SCAN single point with independent-particle optics (18 atoms, 216 k-points, 233 bands, k·p interpolation between the k-points): 3.0 min on 4 vCPUs (Intel Xeon)."]}}